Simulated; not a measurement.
{"fragment": "CH3N(CH2)CHCN(CH2)CH3", "formula": "C6H11N2", "face": "δ-Ni₂Si(100)", "about": "Part of a network of reactions for the thermal atomic layer deposition of Ni2Si on itself. The slab was cut from the crystal at rev-vdW-DF2's lattice (a = 5.016, b = 3.715, c = 7.040 Å), and is 6.9 Å thick, with its lowest 44% of atoms held and Ni outermost. In rev-vdW-DF2 it had the lowest surface energy, by only 1 to 3%, of 57 endings of 9 low-index faces that aren't polar, each in its smallest cell, at chemical potentials midway between those of the film's equilibria with its two neighbouring solids. In rev-vdW-DF2's tests of this slab with Cl, CO and an adatom, a finer k-mesh than the energies' moved an energy of adsorption by up to 0.007 eV (0.5%), a wider cell (where the site was the same) by 0.009 eV (0.7%), and more held layers by 0.07 eV (5.0%), where the percentages are of those energies' mean size. The film is taken to be this form of the crystal, though it may grow in another, or be amorphous.", "method": "Plane-wave PAW DFT. rev-vdW-DF2 made the structures and vibrations, from starts that learned potentials proposed, and r²SCAN+rVV10, optB88-vdW and RPBE are single points on those structures. optB88-vdW is close kin to rev-vdW-DF2, so their agreement shows little, and RPBE has no dispersion, so it binds large fragments too weakly. A star marks what is adsorbed. Each fragment is alone in its cell on a clean face, where a film that grows is crowded and rough. Energies are electronic, with no zero-point energy unless they say so. The slab is Ni48Si24, with its lowest 32 atoms held, in a cell of 1.05 nm² by 25 Å, with a dipole correction. Its k-mesh is 2×2 shifted for structures and 3×3 for energies, which are extrapolated from a Gaussian smearing of 0.2 eV. Each energy had a search for lower electronic states. rev-vdW-DF2's also tested for a magnet, and the other methods have spin only where it found one. Free molecules and solids were relaxed in rev-vdW-DF2 too, in cells and meshes of their own, and each method has one cutoff for them and the slab. Atoms count as bonded within 1.22 times the sum of their covalent radii plus 0.1 Å, and hollows of different stacking aren't told apart. Wavenumbers are with the slab held still, so by the reduced mass the stretch of a bond to one of its atoms is too low, by up to about half where that atom is much the lighter.", "search": "The learned potential PET-MAD relaxed 112 starts, which were made by docking it at random sites. It then tried 96 changes to the lowest. Another learned potential relaxed 144 more starts. DFT relaxed 5 of the proposed structures.", "known_errors": ["Against 9 binding energies of H, O and small molecules on Ru, Rh and Ir, derived from measurements, the mean absolute error was 0.33 eV (29% of the mean size) in rev-vdW-DF2, 0.49 (43%) in r²SCAN+rVV10, 0.33 (29%) in optB88-vdW and 0.29 (25%) in RPBE. In rev-vdW-DF2, all of them were too strong. RPBE's error is mostly that of NH₃ and two alkanes, which it binds too weakly or not at all. In rev-vdW-DF2, 7 differences between them of over 0.2 eV (0.61 on average) were 25% off, and 100% had the right sign. So rev-vdW-DF2 missed our pass mark (0.2 eV and 25%, with differences under 50% off and 85% right in sign). Trends between faces are barely tested. No measured case had a halogen, a precursor or a large ligand, or was on Mo or a compound.", "A random 75 early fragments were searched again, about three times as hard and from another seed. In rev-vdW-DF2 that found a state over 0.1 eV lower (3% of a mean formation energy) in 6 of them, by at most 0.8 eV. The larger ones among them had had about 50 to 65 starts on PET-MAD, where later ones have 112."], "first_starts_that_became_something_else_on_PET-MAD": {"cyclo[C(CHN(CH2)(CH3))CH2N(CH3)]*": 2, "cyclo[CCHN(CH3)CH2N(CH2)(CH3)]*": 2, "cyclo[C(N(CH2)(CH3))CH2N(CH3)CH]*": 1}, "formation_energy_eV": {"reaction": "6 CH4(g) + 2 NH3(g) → CH3N(CH2)CHCN(CH2)CH3* + 9.5 H2(g)", "rev-vdW-DF2": 6.33, "r²SCAN+rVV10": 7.16, "optB88-vdW": 6.29, "RPBE": 9.25, "range": "2.96 eV, 41% of their mean size (0.87 eV without RPBE)", "signs": "agree"}, "in_rev-vdW-DF2": {"bonded": "C to 1 Ni (×3); C to 2 Ni", "bonds_to_the_slab_Å": {"C1–Ni(s)": [2.01], "C9–Ni(s)": [1.91, 2.32], "C10–Ni(s)": [2.2], "C13–Ni(s)": [2.07]}, "own_bonds_Å": {"C1–N4": 1.43, "N4–C5": 1.47, "N4–C9": 1.37, "C9–C10": 1.44, "C10–N12": 1.39, "N12–C13": 1.41, "N12–C16": 1.45}, "bader_charge_e": -0.26, "bader_charges_e": {"C1": 0.2, "N4": -1.08, "C5": 0.32, "C9": 0.21, "C10": 0.3, "N12": -1.08, "C13": 0.21, "C16": 0.33}, "work_function_eV": {"clean": 4.95, "with_it": 3.75}, "d_band_centre_of_the_bonded_atoms_when_clean_eV": -1.41, "largest_move_of_a_slab_atom_Å": 0.49, "wavenumbers_cm-1": "64 71 89 108 139 147 162 184 251 295 313 350 378 422 476 480 497 544 604 613 644 740 832 848 930 945 1051 1063 1071 1075 1078 1108 1183 1235 1264 1317 1333 1371 1384 1387 1402 1412 1426 1433 1439 1448 2733 2900 2948 2949 2983 2997 3024 3036 3047 3053 3055", "poses_and_their_eV_above_it_on_the_structures_mesh": [["C to 1 Ni (×3); C to 2 Ni", 0.0], ["C to 1 Ni (×3)", 0.09], ["C to 1 Si; C to 1 Ni (×2); C to 2 Ni", 0.18], ["C to 1 Ni (×3)", 0.19]], "structure_Å": "C1 0.00 0.00 1.81; H2 -1.04 -0.35 1.79; H3 0.62 -0.56 2.53; N4 0.03 1.39 2.11; C5 1.22 1.91 2.78; H6 1.88 2.41 2.05; H7 0.95 2.62 3.57; H8 1.77 1.07 3.23; C9 -0.90 2.23 1.54; C10 -0.90 3.63 1.89; H11 -0.04 4.10 2.39; N12 -2.07 4.33 2.15; C13 -3.37 3.87 1.88; H14 -3.45 2.78 1.98; H15 -4.10 4.43 2.49; C16 -1.93 5.75 2.42; H17 -2.67 6.06 3.17; H18 -0.91 5.97 2.77; H19 -2.11 6.32 1.48; Ni(s) 0.74 -0.64 0.06; Ni(s) -0.20 3.60 -0.20; Ni(s) -1.91 1.76 0.00; Ni(s) -4.35 4.26 0.10"}, "run_times": ["a search for a fragment's poses with the learned potential PET-MAD (91 atoms): 1,360 s on 16 vCPUs (Intel Xeon).", "relaxations with a learned potential, and not DFT (91 atoms): 29 s on one shared H100.", "rev-vdW-DF2 relaxation of a slab, 6 runs (72 to 91 atoms): 23 to 425 s each on 16 vCPUs (AMD EPYC, Intel Xeon).", "rev-vdW-DF2 single point on a slab, with a search for lower electronic states, 4 runs (72 to 91 atoms): 17 to 284 s each on 16 vCPUs (AMD EPYC).", "r²SCAN+rVV10 single point on a slab, with a search for lower electronic states, 2 runs (72 to 91 atoms): 100 to 987 s each on 16 vCPUs (AMD EPYC, Intel Xeon).", "optB88-vdW single point on a slab, with a search for lower electronic states, 2 runs (72 to 91 atoms): 37 to 70 s each on 16 vCPUs (AMD EPYC, Intel Xeon).", "RPBE single point on a slab, with a search for lower electronic states, 2 runs (72 to 91 atoms): 30 to 102 s each on 16 vCPUs (AMD EPYC, Intel Xeon).", "rev-vdW-DF2 force constants of an adsorbate by finite differences in the DFT code, 4 runs (91 atoms): 472 to 1,460 s each on 16 vCPUs (AMD EPYC, Intel Xeon)."]}